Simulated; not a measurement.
{"formula": "Ca3IrO6", "space_group": "R-3", "property": "infrared spectrum", "method": {"name": "r²SCAN, from the harmonic vibrations at Γ and the Born charges, with those charges from Berry phases, and with the electronic permittivity in HSE06", "program": "dft", "known_error": "In our tests of r²SCAN on 200 measured infrared and Raman lines of 41 crystals, half of the frequencies were within 1.6% and nine in ten within 7%, soft ones worst, but no intensity was compared with a measurement; none of those tests was on a magnet."}, "notes": ["In our tests HSE06's electronic permittivity was 5% below the measured one in MnO, and 7 to 25% below PBEsol+U's in four oxides.", "By symmetry, the optical modes are 9Ag + 9Eg, seen in Raman spectra alone; and 10Au + 10Eu, seen in infrared spectra alone.", "Only a few kinds of bond are examined in naming a mode's motion, so it may also stretch others.", "The lines are at their harmonic, transverse frequencies. Stability away from Γ wasn't calculated. Intensities are areas, averaged over directions and for a mole of the formula as it's written. A relative one has the largest as 100, and is null where symmetry forbids the line. Brackets give the direction of the field that is absorbed. Only the main shares of the kinetic energy are given.", "The values leave out spin–orbit coupling.", "The remaining notes are on the crystal's structure and ground state.", "With spin–orbit coupling a gap in r²SCAN is usually too narrow, so it needn't be nearer the real one than the gap without.", "The magnetic orders were compared without spin–orbit coupling, which is strong on Ir, and can change which is lowest.", "r²SCAN can choose the wrong magnetic order, or give one to a crystal that really has none."], "caution": "Some of these results are doubtful; see the notes after them.", "structure": {"cell": {"a": 9.363, "c": 10.912}, "sites": [["Ca", "18f", 0.042, 0.2697, 0.204], ["Ir", "3a", 0, 0, 0], ["Ir", "3b", 0, 0, 0.5], ["O", "18f", 0.027, 0.1786, 0.8956], ["O", "18f", 0.027, 0.1861, 0.4034]], "relaxed_in": "r²SCAN", "starting_structure": "a calculated one from the Open Quantum Materials Database"}, "values": {"infrared_active_lines": 20, "strongest_line_cm-1": 562, "its_intensity_km_per_mol": 2549, "total_intensity_km_per_mol": 9253, "highest_polar_longitudinal_frequency_cm-1": 722, "lines": [{"frequency_cm-1": 105, "symmetry": "Au (∥ c)", "relative_intensity": 0, "raman_active": false, "kinetic_energy": "Ir 66%, Ca 17%, O 17%", "motion": "shifts IrO₆ groups"}, {"frequency_cm-1": 112, "symmetry": "Eu (⊥ c)", "relative_intensity": 0, "raman_active": false, "kinetic_energy": "Ir 65%, Ca 20%, O 15%", "motion": "shifts IrO₆ groups"}, {"frequency_cm-1": 159, "symmetry": "Eu (⊥ c)", "relative_intensity": 1, "raman_active": false, "kinetic_energy": "Ca 70%, O 19%"}, {"frequency_cm-1": 185, "symmetry": "Ag", "relative_intensity": null, "raman_active": true, "kinetic_energy": "Ca 91%"}, {"frequency_cm-1": 186, "symmetry": "Eg", "relative_intensity": null, "raman_active": true, "kinetic_energy": "Ca 86%"}, {"frequency_cm-1": 191, "symmetry": "Au (∥ c)", "relative_intensity": 0, "raman_active": false, "kinetic_energy": "Ca 80%"}, {"frequency_cm-1": 199, "symmetry": "Ag", "relative_intensity": null, "raman_active": true, "kinetic_energy": "Ca 75%, O 25%"}, {"frequency_cm-1": 216, "symmetry": "Au (∥ c)", "relative_intensity": 6, "raman_active": false, "kinetic_energy": "Ca 63%, Ir 35%"}, {"frequency_cm-1": 219, "symmetry": "Eg", "relative_intensity": null, "raman_active": true, "kinetic_energy": "O 55%, Ca 45%"}, {"frequency_cm-1": 227, "symmetry": "Eg", "relative_intensity": null, "raman_active": true, "kinetic_energy": "O 71%, Ca 29%", "motion": "turns IrO₆ groups"}, {"frequency_cm-1": 234, "symmetry": "Eu (⊥ c)", "relative_intensity": 31, "raman_active": false, "kinetic_energy": "Ca 74%, Ir 16%"}, {"frequency_cm-1": 236, "symmetry": "Ag", "relative_intensity": null, "raman_active": true, "kinetic_energy": "O 66%, Ca 34%", "motion": "turns IrO₆ groups"}, {"frequency_cm-1": 251, "symmetry": "Eu (⊥ c)", "relative_intensity": 8, "raman_active": false, "kinetic_energy": "Ca 69%, Ir 20%"}, {"frequency_cm-1": 259, "symmetry": "Eg", "relative_intensity": null, "raman_active": true, "kinetic_energy": "O 60%, Ca 40%", "motion": "turns IrO₆ groups"}, {"frequency_cm-1": 269, "symmetry": "Au (∥ c)", "relative_intensity": 14, "raman_active": false, "kinetic_energy": "Ca 80%, O 19%"}, {"frequency_cm-1": 291, "symmetry": "Eg", "relative_intensity": null, "raman_active": true, "kinetic_energy": "Ca 91%"}, {"frequency_cm-1": 292, "symmetry": "Ag", "relative_intensity": null, "raman_active": true, "kinetic_energy": "O 51%, Ca 49%"}, {"frequency_cm-1": 320, "symmetry": "Ag", "relative_intensity": null, "raman_active": true, "kinetic_energy": "O 61%, Ca 39%", "motion": "turns IrO₆ groups"}, {"frequency_cm-1": 324, "symmetry": "Eu (⊥ c)", "relative_intensity": 1, "raman_active": false, "kinetic_energy": "O 85%", "motion": "bends IrO₆ groups"}, {"frequency_cm-1": 342, "symmetry": "Eu (⊥ c)", "relative_intensity": 0, "raman_active": false, "kinetic_energy": "O 90%", "motion": "bends IrO₆ groups"}, {"frequency_cm-1": 344, "symmetry": "Au (∥ c)", "relative_intensity": 2, "raman_active": false, "kinetic_energy": "O 94%", "motion": "bends IrO₆ groups"}, {"frequency_cm-1": 362, "symmetry": "Au (∥ c)", "relative_intensity": 21, "raman_active": false, "kinetic_energy": "O 89%", "motion": "bends IrO₆ groups"}, {"frequency_cm-1": 380, "symmetry": "Au (∥ c)", "relative_intensity": 4, "raman_active": false, "kinetic_energy": "O 80%", "motion": "bends IrO₆ groups"}, {"frequency_cm-1": 390, "symmetry": "Eu (⊥ c)", "relative_intensity": 88, "raman_active": false, "kinetic_energy": "O 75%, Ir 16%", "motion": "bends IrO₆ groups"}, {"frequency_cm-1": 392, "symmetry": "Ag", "relative_intensity": null, "raman_active": true, "kinetic_energy": "O 94%", "motion": "bends IrO₆ groups"}, {"frequency_cm-1": 399, "symmetry": "Ag", "relative_intensity": null, "raman_active": true, "kinetic_energy": "O 95%", "motion": "bends IrO₆ groups"}, {"frequency_cm-1": 404, "symmetry": "Eg", "relative_intensity": null, "raman_active": true, "kinetic_energy": "O 97%", "motion": "bends IrO₆ groups"}, {"frequency_cm-1": 417, "symmetry": "Au (∥ c)", "relative_intensity": 3, "raman_active": false, "kinetic_energy": "O 84%", "motion": "bends IrO₆ groups"}, {"frequency_cm-1": 436, "symmetry": "Eu (⊥ c)", "relative_intensity": 6, "raman_active": false, "kinetic_energy": "O 87%", "motion": "bends IrO₆ groups"}, {"frequency_cm-1": 441, "symmetry": "Eg", "relative_intensity": null, "raman_active": true, "kinetic_energy": "O 96%", "motion": "bends IrO₆ groups"}, {"frequency_cm-1": 545, "symmetry": "Au (∥ c)", "relative_intensity": 18, "raman_active": false, "kinetic_energy": "O 88%", "motion": "stretches Ir–O antisymmetrically"}, {"frequency_cm-1": 562, "symmetry": "Eu (⊥ c)", "relative_intensity": 100, "raman_active": false, "kinetic_energy": "O 93%", "motion": "stretches Ir–O antisymmetrically"}, {"frequency_cm-1": 568, "symmetry": "Eg", "relative_intensity": null, "raman_active": true, "kinetic_energy": "O 99%", "motion": "stretches Ir–O antisymmetrically"}, {"frequency_cm-1": 585, "symmetry": "Au (∥ c)", "relative_intensity": 42, "raman_active": false, "kinetic_energy": "O 93%", "motion": "stretches Ir–O antisymmetrically"}, {"frequency_cm-1": 595, "symmetry": "Eu (⊥ c)", "relative_intensity": 16, "raman_active": false, "kinetic_energy": "O 90%", "motion": "stretches Ir–O antisymmetrically"}, {"frequency_cm-1": 621, "symmetry": "Eg", "relative_intensity": null, "raman_active": true, "kinetic_energy": "O 99%", "motion": "stretches Ir–O antisymmetrically"}, {"frequency_cm-1": 706, "symmetry": "Ag", "relative_intensity": null, "raman_active": true, "kinetic_energy": "O 99%", "motion": "stretches Ir–O symmetrically"}, {"frequency_cm-1": 729, "symmetry": "Ag", "relative_intensity": null, "raman_active": true, "kinetic_energy": "O 100%", "motion": "stretches Ir–O symmetrically"}]}, "ground_state": {"method": "r²SCAN", "program": "dft", "energy_above_hull_meV_per_atom": 0, "magnetic_order": "ferrimagnetic"}, "notes_on_the_results": {"notes": ["The second strongest line, at 390 cm⁻¹, is 88% as strong as the strongest, so a small error could make them change places.", "The Born charges, as means over directions and each element's atoms, are 2.57 for Ca, 6.09 for Ir and −2.30 for O. A line's dipole needn't follow from the mean Born charges, since their principal values run from 1.97 to 3.00 for Ca and from −3.90 to −1.36 for O.", "The remaining notes are on the crystal's structure and ground state.", "Its opposed Ir moments are equal, as in an antiferromagnet, and it counts as ferrimagnetic only because no symmetry relates their sites.", "Without a U, the gap in r²SCAN of a compound with moments on an open d shell can be several times too narrow."]}, "run_times": {"this_property": ["r²SCAN finite-difference Γ-point phonons with their ground state (20 atoms, 81 k-points, spin-polarised): 10 min on 16 vCPUs (AMD EPYC).", "r²SCAN single point with Berry-phase polarisation, 21 runs (20 atoms, 6×6×6 k-mesh, spin-polarised): 70 s to 4.2 min each on 16 vCPUs (AMD EPYC), summing to 67 min.", "HSE06 single point (20 atoms, 32 k-points, spin-polarised): 46 s on 16 vCPUs (AMD EPYC).", "HSE06 DFPT permittivity and Born charges with their ground state (20 atoms, 32 k-points, spin-polarised): 19 min on 32 vCPUs (AMD EPYC).", "Together these used 31 vCPU-hours."]}}